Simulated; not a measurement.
{"series": "A free film of tetragonal (P4₂/nmc) Hf0.5Zr0.5O2 with (112) faces, 8 layers of cations thick, at its crystal's own lattice, with n × (O added as a peroxide) on each face of the cell", "what_changes": "the number n", "about": "These values are gathered from the members' own records, and the series may have further members that aren't given here. A pair of members is compared in the methods that have both. The methods disagree on it if two put it in opposite orders, each by more than any stated margin, and it's otherwise too close to tell if one is within that margin. Signs are counted likewise. A percentage is null where the mean size is within the margin. Agreement between methods doesn't show that they're right.", "quantities": [{"quantity": "the mean surface energy of its two faces, against free O2 at 0 K, in J/m²", "methods_and_checks": ["Single points, in VASP unless another code is named, on r²SCAN+rVV10 structures that the learned potential PET-MAD searched, at 0 K with static nuclei. One-shot HSE06 is HSE06's energy and levels on r²SCAN+rVV10's orbitals, without self-consistency. It hasn't been checked against measurements. A search with twice the effort, from another seed, found a lower form, by over 0.02 J/m², in 3 of 34 films with an ending or moved ions that keep their phase. The largest gain was 0.09 J/m², or 8% of their mean surface energy. The records give the forms so found, but a film with no such start may have missed as much."], "members": [{"member": "n = 1", "r²SCAN+rVV10": 1.701, "r²SCAN": 1.491, "PBEsol": 1.349, "LDA": 1.482, "one-shot HSE06": 1.43, "HSE06": 1.425}, {"member": "n = 3", "r²SCAN+rVV10": 2.252, "r²SCAN": 2.127, "PBEsol": 1.854, "LDA": 1.753, "one-shot HSE06": 2.178}], "agreement": {"margin": 0.02, "all methods": {"on_each_member's_sign": {"agree": 2, "disagree": 0}, "on_each_pair's_order": {"agree": 1, "disagree": 0}}, "r²SCAN against r²SCAN+rVV10": {"on_each_member's_sign": {"agree": 2, "disagree": 0}, "on_each_pair's_order": {"agree": 1, "disagree": 0}, "mean_difference": -0.167, "mean_absolute_difference_as_percent_of_the_mean_size": 8.5, "mean_absolute_difference_in_changes_between_members_as_percent_of_their_mean_size": 15.4}, "PBEsol against r²SCAN+rVV10": {"on_each_member's_sign": {"agree": 2, "disagree": 0}, "on_each_pair's_order": {"agree": 1, "disagree": 0}, "mean_difference": -0.375, "mean_absolute_difference_as_percent_of_the_mean_size": 19.0, "mean_absolute_difference_in_changes_between_members_as_percent_of_their_mean_size": 8.3}, "LDA against r²SCAN+rVV10": {"on_each_member's_sign": {"agree": 2, "disagree": 0}, "on_each_pair's_order": {"agree": 1, "disagree": 0}, "mean_difference": -0.359, "mean_absolute_difference_as_percent_of_the_mean_size": 18.2, "mean_absolute_difference_in_changes_between_members_as_percent_of_their_mean_size": 50.8}, "one-shot HSE06 against r²SCAN+rVV10": {"on_each_member's_sign": {"agree": 2, "disagree": 0}, "on_each_pair's_order": {"agree": 1, "disagree": 0}, "mean_difference": -0.172, "mean_absolute_difference_as_percent_of_the_mean_size": 8.7, "mean_absolute_difference_in_changes_between_members_as_percent_of_their_mean_size": 35.8}}}, {"quantity": "the film's energy over the compound's usual crystal, against free O2 at 0 K, in meV per cation", "methods_and_checks": ["Single points, in VASP unless another code is named, on r²SCAN+rVV10 structures that the learned potential PET-MAD searched, at 0 K with static nuclei. One-shot HSE06 is HSE06's energy and levels on r²SCAN+rVV10's orbitals, without self-consistency. It hasn't been checked against measurements. A search with twice the effort, from another seed, found a lower form, by over 0.02 J/m², in 3 of 34 films with an ending or moved ions that keep their phase. The largest gain was 0.09 J/m², or 8% of their mean surface energy. The records give the forms so found, but a film with no such start may have missed as much."], "members": [{"member": "n = 1", "r²SCAN+rVV10": 581.6, "r²SCAN": 540.6, "PBEsol": 492.6, "LDA": 508.7, "one-shot HSE06": 535.1, "HSE06": 532.4}, {"member": "n = 3", "r²SCAN+rVV10": 739.2, "r²SCAN": 722.7, "PBEsol": 637.1, "LDA": 586.1, "one-shot HSE06": 748.9}], "agreement": {"margin": 3.0, "all methods": {"on_each_member's_sign": {"agree": 2, "disagree": 0}, "on_each_pair's_order": {"agree": 1, "disagree": 0}}, "r²SCAN against r²SCAN+rVV10": {"on_each_member's_sign": {"agree": 2, "disagree": 0}, "on_each_pair's_order": {"agree": 1, "disagree": 0}, "mean_difference": -28.8, "mean_absolute_difference_as_percent_of_the_mean_size": 4.4, "mean_absolute_difference_in_changes_between_members_as_percent_of_their_mean_size": 15.5}, "PBEsol against r²SCAN+rVV10": {"on_each_member's_sign": {"agree": 2, "disagree": 0}, "on_each_pair's_order": {"agree": 1, "disagree": 0}, "mean_difference": -95.6, "mean_absolute_difference_as_percent_of_the_mean_size": 14.5, "mean_absolute_difference_in_changes_between_members_as_percent_of_their_mean_size": 8.3}, "LDA against r²SCAN+rVV10": {"on_each_member's_sign": {"agree": 2, "disagree": 0}, "on_each_pair's_order": {"agree": 1, "disagree": 0}, "mean_difference": -113.0, "mean_absolute_difference_as_percent_of_the_mean_size": 17.1, "mean_absolute_difference_in_changes_between_members_as_percent_of_their_mean_size": 50.9}, "one-shot HSE06 against r²SCAN+rVV10": {"on_each_member's_sign": {"agree": 2, "disagree": 0}, "on_each_pair's_order": {"agree": 1, "disagree": 0}, "mean_difference": -18.4, "mean_absolute_difference_as_percent_of_the_mean_size": 4.3, "mean_absolute_difference_in_changes_between_members_as_percent_of_their_mean_size": 35.7}}}, {"quantity": "the film's gap, in eV", "methods_and_checks": ["Single points, in VASP unless another code is named, on r²SCAN+rVV10 structures that the learned potential PET-MAD searched, at 0 K with static nuclei. One-shot HSE06 is HSE06's energy and levels on r²SCAN+rVV10's orbitals, without self-consistency. The crystals' ionisation energies in HSE06, one-shot or self-consistent, against 9 from photoemission on oxides and GaN: 7% off on average (our mark is 10%), and 3 are too large in size; the changes between them are 71% off (mark 50%), and 24 of 27 go the right way. This missed our marks. A search with twice the effort, from another seed, found a lower form, by over 0.02 J/m², in 3 of 34 films with an ending or moved ions that keep their phase. The largest gain was 0.09 J/m², or 8% of their mean surface energy. The records give the forms so found, but a film with no such start may have missed as much. One-shot gaps are wider than self-consistent ones by 10% in TiO2, 32% in CeO2, and within 5% of them in our other compounds that had both."], "members": [{"member": "n = 1", "r²SCAN+rVV10": 3.98, "one-shot HSE06": 5.44, "HSE06": 5.34}, {"member": "n = 3", "r²SCAN+rVV10": 3.11, "one-shot HSE06": 4.61}], "agreement": {"margin": 0.05, "all methods": {"on_each_member's_sign": {"agree": 2, "disagree": 0}, "on_each_pair's_order": {"agree": 1, "disagree": 0}}, "one-shot HSE06 against r²SCAN+rVV10": {"on_each_member's_sign": {"agree": 2, "disagree": 0}, "on_each_pair's_order": {"agree": 1, "disagree": 0}, "mean_difference": 1.48, "mean_absolute_difference_as_percent_of_the_mean_size": 41.7, "mean_absolute_difference_in_changes_between_members_as_percent_of_their_mean_size": 4.6}}}, {"quantity": "the crystal's ionisation energy through the film's faces, as their mean, in eV", "methods_and_checks": ["Single points, in VASP unless another code is named, on r²SCAN+rVV10 structures that the learned potential PET-MAD searched, at 0 K with static nuclei. One-shot HSE06 is HSE06's energy and levels on r²SCAN+rVV10's orbitals, without self-consistency. The crystals' ionisation energies in HSE06, one-shot or self-consistent, against 9 from photoemission on oxides and GaN: 7% off on average (our mark is 10%), and 3 are too large in size; the changes between them are 71% off (mark 50%), and 24 of 27 go the right way. This missed our marks. A search with twice the effort, from another seed, found a lower form, by over 0.02 J/m², in 3 of 34 films with an ending or moved ions that keep their phase. The largest gain was 0.09 J/m², or 8% of their mean surface energy. The records give the forms so found, but a film with no such start may have missed as much. One-shot gaps are wider than self-consistent ones by 10% in TiO2, 32% in CeO2, and within 5% of them in our other compounds that had both."], "members": [{"member": "n = 1", "r²SCAN+rVV10": 7.6, "one-shot HSE06": 8.3, "HSE06": 8.3}, {"member": "n = 3", "r²SCAN+rVV10": 8.86, "one-shot HSE06": 9.56}], "agreement": {"margin": 0.05, "all methods": {"on_each_member's_sign": {"agree": 2, "disagree": 0}, "on_each_pair's_order": {"agree": 1, "disagree": 0}}, "one-shot HSE06 against r²SCAN+rVV10": {"on_each_member's_sign": {"agree": 2, "disagree": 0}, "on_each_pair's_order": {"agree": 1, "disagree": 0}, "mean_difference": 0.7, "mean_absolute_difference_as_percent_of_the_mean_size": 8.5, "mean_absolute_difference_in_changes_between_members_as_percent_of_their_mean_size": 0.0}}}, {"quantity": "the mean surface stress, in N/m", "methods_and_checks": ["Single points, in VASP unless another code is named, on r²SCAN+rVV10 structures that the learned potential PET-MAD searched, at 0 K with static nuclei. One-shot HSE06 is HSE06's energy and levels on r²SCAN+rVV10's orbitals, without self-consistency. It hasn't been checked against measurements. A search with twice the effort, from another seed, found a lower form, by over 0.02 J/m², in 3 of 34 films with an ending or moved ions that keep their phase. The largest gain was 0.09 J/m², or 8% of their mean surface energy. The records give the forms so found, but a film with no such start may have missed as much."], "members": [{"member": "n = 1", "r²SCAN+rVV10": 2.92}, {"member": "n = 3", "r²SCAN+rVV10": 0.98}]}]}